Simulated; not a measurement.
{"formula": "ThTa4O12", "space_group": "I4/mmm", "property": "refractive index and optical absorption", "method": {"name": "r²SCAN by independent particles, moved to HSE06's gap, without excitons, local fields, phonons or spin–orbit coupling", "program": "dft", "known_error": "In our tests on 54 crystals with direct gaps over 1.2 eV, it missed the refractive index measured below the gap by 3% on average, while Abbe numbers were about a quarter too high, and absorption near the edge was often only half the measured."}, "notes": ["The onsets share the error of HSE06's gap. In our tests on 25 oxides of early transition metals to which it gave 2 to 4 eV, HSE06 missed the measured gap, mostly an edge of absorption, by 0.4 eV on average, and was usually too wide.", "The remaining notes are on the crystal's structure and ground state.", "The gap in r²SCAN is typically 20 to 30% too narrow, by our tests."], "caution": "Some of these results are doubtful; see the notes after them.", "values": {"refractive_index_at_long_wavelengths": 2.11, "electronic_permittivity": 4.46, "refractive_index_at_589_nm": 2.18, "refractive_index_at_589_nm_by_polarisation": {"across c": 2.12, "along c": 2.28}, "birefringence_at_long_wavelengths": 0.137, "birefringence_at_589_nm": 0.158, "abbe_number": 24, "onset_of_direct_absorption_at_1_per_μm_eV": 4.34, "onset_above_band_gap_eV": 0.88, "onset_of_direct_absorption_at_10_per_μm_eV": 4.64, "direct_absorption_at_589_nm_per_μm": 0, "efficiency_of_an_ideal_solar_cell_0.5_μm_thick_by_direct_absorption_percent": 0.0}, "structure": {"cell": {"a": 7.86, "c": 7.753}, "sites": [["Th", "2a", 0, 0, 0], ["Ta", "8f", 0.25, 0.25, 0.25], ["O", "8h", 0.2692, 0.2692, 0], ["O", "16n", 0, 0.2386, 0.2097]], "relaxed_in": "r²SCAN", "starting_structure": "a calculated one from the Alexandria database"}, "ground_state": {"method": "r²SCAN", "program": "dft", "energy_above_hull_meV_per_atom": 57, "magnetic_order": "none"}, "notes_on_the_results": {"notes": ["Every transition is moved up by 0.98 eV, which makes the least direct gap 3.63 eV, as in HSE06. The band gap in HSE06 is 3.46 eV, and without phonons nothing is absorbed between the two.", "The transition across r²SCAN's least direct gap, at Γ, is forbidden or nearly so: its Kane energy 2|p|²/m is under 0.01 eV. The first transition at that point whose mean Kane energy is 1 eV or more lies 0.98 eV higher.", "Direct absorption that is under 1 per μm, but can still matter in a thick piece, begins at the least direct gap of 3.63 eV.", "Some polarisation reaches 1 per μm at 4.31 eV, and at 4.46 eV all of them do, a spread of 0.16 eV. By axis, it is first reached at 4.46 eV across c and 4.31 eV along c.", "Up to 11 eV, the mean ε₂, smoothed by 0.1 eV, has a peak of 6.4 at 6.5 eV.", "Spin–orbit coupling, which is left out, narrows the least direct gap by 0.06 eV, and may move the onsets by as much."]}, "run_times": {"this_property": ["HSE06 single point with band energies (17 atoms, 32 k-points, bands at 2 k-points): 8 s on 16 vCPUs (AMD EPYC).", "r²SCAN single point with independent-particle optics (17 atoms, 4×4×4 k-mesh, 152 bands, k·p interpolation between the k-points): 3.0 min on 4 vCPUs (Intel Xeon).", "r²SCAN single point with independent-particle optics (17 atoms, 4×4×4 k-mesh, 1 k-point for the optics, 60 empty bands): 17 s on 4 vCPUs (Intel Xeon).", "Together these used 15 vCPU-minutes."]}}